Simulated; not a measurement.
{"formula": "Sc2SeS2", "space_group": "Immm", "property": "point defect", "of": {"defect": "Sc vacancy"}, "method": {"name": "HSE06 supercell at one k-point, with the atoms held where r²SCAN left them after a search in PBEsol, and corrected for its size", "program": "VASP 6.6.1, with our DFT code for the band gap and the permittivities, and pydefect 0.10.1 for the correction", "known_error": "This sort of defect wasn't checked systematically, but donors' levels deeper than 0.1 eV were 0.3 eV from measured ones on average, and anion vacancies' 0.5 eV."}, "notes": ["Charges from +3 to −3 were calculated, in a supercell of 50 atoms whose images lie 10.9 Å apart. There, at one mean-value k-point, away from Γ, VASP relaxed 48 defect structures with PBEsol, and then, with r²SCAN, the best at each charge that the defect held. A relaxation stops, often at its first step in the second functional, once it is predicted to gain under 4 meV more in the first or 8 meV in the second, and that gain is counted. One that runs out of steps may have up to 50 meV left. The size correction (after Kumagai and Oba) uses a static permittivity of 15 to 22 by axis.", "At a charge of −1 or above, the vacancy's holes can bond the anions around it in many ways. So further starting structures brought those anions together, or moved one towards the empty site. The most promising new structures, if any, were also relaxed in r²SCAN, and count where it finds them clearly lower. A still lower one isn't ruled out.", "The remaining notes are on the crystal's structure and ground state.", "The gap in r²SCAN is typically 20 to 30% too narrow, by our tests."], "caution": "Some of these results are doubtful; see the notes after them.", "values": {"host_band_gap_eV": 2.13, "stable_charges": null, "transition_levels": [{"charges": "+3/+1", "above_valence_band_eV": null, "below_conduction_band_eV": null}, {"charges": "+1/-1", "above_valence_band_eV": 0.87, "below_conduction_band_eV": 1.26}, {"charges": "-1/-3", "above_valence_band_eV": 0.88, "below_conduction_band_eV": 1.24}]}, "structure": {"cell": {"a": 3.765, "b": 5.112, "c": 11.86}, "sites": [["Sc", "4i", 0, 0, 0.1631], ["Se", "2b", 0, 0.5, 0.5], ["S", "4j", 0.5, 0, 0.3098]], "relaxed_in": "r²SCAN", "starting_structure": "a calculated one, made by putting other elements into a structure from the Materials Project or the Crystallography Open Database and relaxing it with the learned potential PET-OMat"}, "ground_state": {"method": "r²SCAN", "program": "our DFT code", "energy_above_hull_meV_per_atom": 13, "magnetic_order": "none"}, "notes_on_the_results": {"notes": ["VASP then ran HSE06 on seven of the defect's structures and on the perfect cell, with the atoms held. Those are the states that were stable in r²SCAN or might become so, and the hybrid hasn't tested any other charge. The valence-band top is the perfect cell's highest level, moved by r²SCAN's step from its k-point to the true top, and the gap of 2.1 eV is HSE06's by our DFT code.", "As the Fermi level rises through the gap, the defect's charge seems to go from +3 to +1, then −1, then −3. (+3/+1) isn't settled: at a charge of +2, its electron might trap itself in so polar a crystal, and no distortion that would trap it was calculated. Whatever that state's energy, the charges +3 and +1 cross 0.41 eV above the valence-band top and 1.71 eV below the conduction-band bottom. The charge of +1 may not be stable at all, since the state at a charge of +2 may lie lower. (+1/−1) lies 0.87 eV above the valence-band top and 1.26 eV below the conduction-band bottom. It takes more than one electron at once (negative U), and there the charge 0 lies 0.42 eV higher. (−1/−3) lies 0.88 eV above the valence-band top and 1.24 eV below the conduction-band bottom. It takes more than one electron at once (negative U), and there the charge −2 lies 0.26 eV higher.", "Counting from the valence-band top, the study from r²SCAN's energies, in the same gap, has (+3/+1) unsettled at 0.32 eV; (+1/−3) at 0.74 eV.", "At a charge of −3, its 4 nearest S (at first 2.57 Å away) move about 0.1 Å outwards, and its 2 nearest Se (at first 2.70 Å away) move about 0.05 Å outwards. At a charge of −1, its 4 nearest S (at first 2.57 Å away) move by up to 0.3 Å outwards and 0.6 Å inwards, and its 2 nearest Se (at first 2.70 Å away) move about 0.05 Å outwards, and two S have formed a bond of 2.09 Å. At a charge of +1, one Se atom nearby moves 2.2 Å, into the empty site, and then has 2 S at 2.27 to 2.30 Å. At a charge of +3, one Se atom nearby moves 3.0 Å, into the empty site, and then has 4 S at 2.23 to 2.66 Å.", "At a charge of +3 it has in effect become Se on Sc's site beside a vacancy of Se. No barrier to that change was calculated, so a plain vacancy may persist, with other levels. Only the nearest neighbours are listed, so longer bonds may be left out."]}, "run_times": {"this_property": ["Our DFT code, r²SCAN single point (5 atoms, 72 k-points): 5 s on 4 vCPUs (AMD EPYC).", "Our DFT code, HSE06 single point with band energies (5 atoms, 72 k-points, bands at 3 k-points): 80 s on 16 vCPUs (AMD EPYC).", "Our DFT code, r²SCAN single point with band energies (5 atoms, 243 k-points, bands at 4 k-points): 9 s on 4 vCPUs (AMD EPYC).", "Our DFT code, r²SCAN DFPT Γ-point phonons, permittivity and Born charges with their ground state (5 atoms, 144 k-points, further k-points of its own for the field's response): 17 s on 16 vCPUs (AMD EPYC).", "pydefect, finite-size charge corrections, 66 runs: 2 to 5 s each on 4 vCPUs, summing to 3.1 min.", "Its runs, timed or not, include those on the perfect crystal, and the semilocal search for the defect's structures."]}}